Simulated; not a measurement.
{"formula": "SrAu2", "space_group": "Imma", "property": "electron–phonon coupling and superconductivity", "method": {"name": "Harmonic phonons and their coupling to the electrons by linear response in r²SCAN, without spin–orbit coupling, and then the isotropic Eliashberg equations, with an assumed μ* of 0.13, the conventional value (arXiv:cond-mat/9604124), which we take at the phonons' root mean square energy", "program": "dft", "known_error": "In our tests on 39 superconductors it gave 0.3 to 5.5 times the measured transition temperature, and typically 1.3 times, on 20 its λ was typically 1.5 times the value inferred from experiment, and a few metals that hardly superconduct, or don't, got transitions of up to 12 K."}, "notes": ["The mesh of phonons stands for a supercell 13 Å wide. The electrons' smearing of 0.4 eV, with which the phonons were calculated, can hide a weak charge-density wave. For the sums over the Fermi surface, the phonons and their coupling were interpolated onto a much denser mesh.", "With an eighth of the points on the mesh for the Fermi surface, λ comes out within 1%. The full mesh's density of states is within 3% of the converged one. The phonons' own mesh wasn't refined. At q = (0, 0.5, 0.5) and q = (0.5, 0, 0.5) in the reciprocal axes of the cell that is given, where a distortion would double the primitive cell, the phonons are merely interpolated, so an instability there could be missed.", "Spin–orbit coupling is left out, which may matter with Au.", "A transition temperature of zero means that none was found down to 0.1 K."], "structure": {"cell": {"a": 4.761, "b": 7.549, "c": 8.247}, "sites": [["Sr", "4e", 0, 0.25, 0.0365], ["Au", "8h", 0, 0.0418, 0.6638]], "relaxed_in": "r²SCAN", "starting_structure": "a measured one from the Crystallography Open Database"}, "values": {"electron_phonon_coupling_lambda": 0.31, "lambda_by_the_element_that_moves": {"Sr": 0.05, "Au": 0.26}, "three_lowest_branches_share_of_lambda_percent": 44, "most_strongly_coupled_share_of_the_zone_that_gives_half_of_lambda_percent": 46, "superconducting_temperature_K": 0.0, "superconducting_temperature_at_other_mu_star_K": {"0.10": 0, "0.16": 0}, "superconducting_temperature_anisotropic_K": 0.0, "sommerfeld_coefficient_with_phonon_enhancement_mJ_per_K2_per_mol_of_formula_units": 2.6, "states_of_both_spins_at_fermi_level_per_eV_per_atom": 0.28, "plasma_energy_eV": 4.7, "root_mean_square_fermi_speed_1e6_m_per_s": 0.87, "coupling_weighted_logarithmic_mean_phonon_energy_meV": 6.2, "coupling_weighted_root_mean_square_phonon_energy_meV": 8.0, "lambda_times_mean_square_phonon_energy_meV2": 20, "phonon_energy_below_which_half_of_lambda_lies_meV": 5.1, "highest_phonon_energy_meV": 18}, "ground_state": {"method": "r²SCAN", "program": "dft", "energy_above_hull_meV_per_atom": 0, "magnetic_order": "none"}, "run_times": {"this_property": ["r²SCAN single point, 2 runs (6 atoms): 6 s (75 k-points) and 16 s (576 k-points) on 4 vCPUs (AMD EPYC).", "r²SCAN relaxation (6 atoms, 288 k-points, 2 steps): 15 s on 4 vCPUs (AMD EPYC).", "r²SCAN DFPT electron–phonon coupling with its ground state, Boltzmann resistivity and Eliashberg equations (6 atoms, 432 k-points, 16-point q-mesh, 8,192-point fine k- and q-mesh): 30 min on 60 vCPUs (Intel Xeon).", "Together these used 30 vCPU-hours."]}}